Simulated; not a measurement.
{"title": "The residual resistivity of Mo (bcc) with Ni on sites of Mo, 3.0 for each 100 of all its sites", "composition, at.%": {"Mo": 97.0, "Ni": 3.0}, "the perfect crystal": "Mo (bcc), Im-3m (229)", "series": ["The residual resistivity of Mo (bcc) with Ni on sites of Mo", "The residual resistivity of Mo (bcc) with defects, about 3 for each 100 of all the crystal's sites", "The residual resistivity of metals with Ni on sites of the host, about 3 for each 100 of all the crystal's sites"], "method": "The Kubo–Greenwood formula, summed by our own script on the levels and velocities of plane-wave PAW DFT in VASP 6.6.1, in r²SCAN, PBEsol and LDA, all on structures that PBEsol relaxed at 400 eV on 2×2×2 k-points. Each method has one self-consistent run on each cell, on 8 other inequivalent k-points, at 400 eV, with a Gaussian smearing of 0.1 eV and the PBE PAW datasets Ni and Mo. These cells have no spin, since PBEsol, begun with parallel moments, had kept none over 0.15 μB by the end of its relaxation, though its iterations can lose weak ones. A periodic cell conducts perfectly by itself, so each one's conductivity, as a mean over directions, was summed with an added scattering rate η of 0.1 to 0.5 eV (a Lorentzian's half width), and fitted to 1/(ρ + aη) + cη. The result is the cells' mean ρ, and the extrapolation is our own. The atoms are at rest, so it leaves out phonons, as well as grain boundaries, surfaces, spin–orbit coupling and localisation beyond the cell.", "structures found by": "Three supercells of different shapes each had 200 Mo sites. In each, 6 random Mo atoms were replaced by Ni. Each cell was shaken and relaxed on the learned potential PET-MAD, and PBEsol then relaxed its atoms and its cell. The disorder is frozen in, and wasn't annealed. We didn't calculate whether the crystal would hold so much, or would hold it in this form, so a real film may instead have other defects, clusters or a second phase.", "our tests": "We compared about 680 of our results with about 3 defects for each 100 sites, in PBEsol, with the dilute limit by another method and program, which they needn't match exactly. In hosts with ample carriers, about 530 defects with no spin gave a median of 0.99 times that limit, with four fifths between 0.78 and 1.22 times, and all between 0.3 and 2.5. Another 70 weak scatterers, whose limit is under 5 µΩ·cm, gave 0.8 to 2.3 times, and 34 that were run with spin 0.2 to 1.9. In semimetals and other hosts with few carriers, 46 gave 0.1 to 3.3 times. That leaves out the cases that we call unresolved and ten whose guests lay in another place, and no larger amount was compared. The functionals share these errors, so their spread is no bound on them.", "lab check": "This method narrowly passed its lab check on crystals. r²SCAN (or PBEsol, for three with moments) was off by a factor of 1.32 on average, where our limit for passing is 1.35, against the measured residual resistivities of 21 crystals with 2 to 26% of vacancies or solutes. It gave 0.6 to 1.3 times the measured value, but 3.5 times for one nitride whose perfect crystal is unstable. It put in the right order all ten pairs that differ only in amount, and whose measured values differ by over 20%. None had interstitials or exchanged atoms, and none was of NiAl, TiN, Ru, Mo, Rh or Ir.", "results": {"r²SCAN": {"the residual resistivity, in µΩ·cm": 18.8, "the same from each cell alone, µΩ·cm": [18.8, 16.6, 21.0], "the same from η of 0.2 to 0.6 eV, µΩ·cm": 20.0, "the same for the perfect crystal, which should give zero, µΩ·cm": 0.1, "states at the Fermi level, per eV and atom": 0.59, "the perfect crystal's states there": 0.52}, "PBEsol": {"the residual resistivity, in µΩ·cm": 19.5, "the same from each cell alone, µΩ·cm": [19.6, 16.8, 21.9], "the same from η of 0.2 to 0.6 eV, µΩ·cm": 20.6, "the same for the perfect crystal, which should give zero, µΩ·cm": 0.1, "states at the Fermi level, per eV and atom": 0.64, "the perfect crystal's states there": 0.57}, "LDA": {"the residual resistivity, in µΩ·cm": 19.5, "the same from each cell alone, µΩ·cm": [19.8, 16.4, 22.2], "the same from η of 0.2 to 0.6 eV, µΩ·cm": 20.6, "the same for the perfect crystal, which should give zero, µΩ·cm": 0.1, "states at the Fermi level, per eV and atom": 0.65, "the perfect crystal's states there": 0.57}}, "the methods' range, as % of their mean": 4, "the resistivity over the number of defects for each 100 of all the sites, µΩ·cm": {"r²SCAN": 6.3, "PBEsol": 6.5, "LDA": 6.5}, "each element's rough share of the states at the Fermi level within the atoms' spheres, in r²SCAN, %": {"Mo": 92, "Ni": 8}, "the relaxed cells, in PBEsol": {"density, g/cm³": 10.4, "the perfect crystal's density, g/cm³": 10.5, "swelling over the perfect crystal with as many sites, % by volume (unsure by 0.5 points or more)": -0.8, "the largest principal strain of any cell against the perfect crystal, at equal volumes, % (unsure by up to 2 points)": 0.1, "rms move of the atoms from their sites, Å": 0.03, "shortest and typical distance from an atom of the first element to the nearest of the second, Å": {"Ni–Ni": [2.71, 5.29], "Ni–Mo": [2.66, 2.68], "Mo–Mo": [2.63, 2.68]}}, "the first cell": {"vectors, Å": [[-3.122, -6.23, -12.452], [3.124, -12.446, 6.219], [-14.02, -1.549, 4.658]], "atoms, Å": [["Ni", -7.79, -10.89, -4.69], ["Ni", -9.35, -15.55, -0.02], ["Ni", -4.67, -10.89, 1.55], ["Ni", -12.47, -6.23, 3.11], ["Ni", -9.35, -3.11, 3.11], ["Ni", -7.78, -1.54, 1.54], ["Mo", -9.35, -18.72, -3.12], ["Mo", -7.79, -17.16, -4.69], ["Mo", -6.24, -15.57, -6.23], ["Mo", -6.23, -18.68, -3.11], ["Mo", -4.68, -17.13, -4.67], ["Mo", -3.13, -15.57, -6.23], ["Mo", -1.56, -14.01, -7.79], ["Mo", -1.56, -17.12, -4.68], ["Mo", -14.02, -14.0, -4.69], ["Mo", -12.47, -12.43, -6.25], ["Mo", -14.02, -17.12, -1.58], ["Mo", -12.46, -15.56, -3.13], ["Mo", -10.91, -14.0, -4.69], ["Mo", -9.35, -12.46, -6.23], ["Mo", -7.79, -10.9, -7.72], ["Mo", -6.26, -9.34, -9.34], ["Mo", -4.7, -7.79, -10.89], ["Mo", -12.46, -18.67, -0.02], ["Mo", -10.91, -17.12, -1.57], ["Mo", -9.35, -15.58, -3.07], ["Mo", -7.79, -13.97, -4.67], ["Mo", -6.23, -12.47, -6.23], ["Mo", -4.68, -10.9, -7.78], ["Mo", -3.12, -9.34, -9.35], ["Mo", -7.79, -17.13, -1.58], ["Mo", -6.24, -15.56, -3.12], ["Mo", -4.68, -14.01, -4.68], ["Mo", -3.12, -12.45, -6.23], ["Mo", -1.56, -10.89, -7.81], ["Mo", -4.67, -17.11, -1.56], ["Mo", -3.12, -15.56, -3.12], ["Mo", -1.54, -14.01, -4.67], ["Mo", 0.0, -15.56, -3.12], ["Mo", -15.57, -9.34, -6.25], ["Mo", -14.02, -7.76, -7.8], ["Mo", -14.0, -10.89, -4.69], ["Mo", -12.46, -9.31, -6.3], ["Mo", -10.91, -7.77, -7.85], ["Mo", -14.01, -14.0, -1.57], ["Mo", -12.46, -12.44, -3.14], ["Mo", -10.85, -10.89, -4.69], ["Mo", -9.36, -9.33, -6.24], ["Mo", -7.8, -7.79, -7.79], ["Mo", -6.25, -6.23, -9.34], ["Mo", -12.4, -15.56, -0.01], ["Mo", -10.91, -14.0, -1.57], ["Mo", -9.34, -12.46, -3.12], ["Mo", -6.23, -9.34, -6.24], ["Mo", -4.68, -7.78, -7.79], ["Mo", -3.11, -6.23, -9.35], ["Mo", -10.9, -17.12, 1.55], ["Mo", -7.79, -14.01, -1.57], ["Mo", -6.22, -12.45, -3.11], ["Mo", -4.73, -10.89, -4.66], ["Mo", -3.12, -9.34, -6.23], ["Mo", -15.58, -9.33, -3.13], ["Mo", -7.78, -17.12, 1.54], ["Mo", -6.29, -15.56, -0.01], ["Mo", -4.67, -14.01, -1.55], ["Mo", -3.12, -12.45, -3.12], ["Mo", -1.57, -10.89, -4.68], ["Mo", -3.13, -15.56, 0.0], ["Mo", -1.55, -14.01, -1.57], ["Mo", 0.0, -12.45, -3.12], ["Mo", 0.01, -15.56, 0.0], ["Mo", -14.02, -7.78, -4.7], ["Mo", -12.46, -6.17, -6.24], ["Mo", -14.02, -10.89, -1.57], ["Mo", -12.46, -9.34, -3.15], ["Mo", -10.91, -7.78, -4.7], ["Mo", -9.35, -6.22, -6.23], ["Mo", -12.46, -12.44, -0.02], ["Mo", -10.9, -10.89, -1.57], ["Mo", -9.35, -9.33, -3.12], ["Mo", -7.79, -7.83, -4.68], ["Mo", -6.24, -6.23, -6.23], ["Mo", -4.68, -4.67, -7.78], ["Mo", -12.46, -15.55, 3.1], ["Mo", -10.91, -13.99, 1.55], ["Mo", -9.34, -12.5, -0.01], ["Mo", -7.79, -10.9, -1.62], ["Mo", -6.22, -9.34, -3.11], ["Mo", -4.68, -7.78, -4.68], ["Mo", -3.12, -6.23, -6.23], ["Mo", -9.34, -15.55, 3.04], ["Mo", -7.78, -13.99, 1.55], ["Mo", -6.24, -12.45, -0.01], ["Mo", -4.68, -10.89, -1.5], ["Mo", -3.12, -9.34, -3.12], ["Mo", -1.56, -7.79, -4.68], ["Mo", -6.22, -15.55, 3.12], ["Mo", -4.67, -13.94, 1.57], ["Mo", -3.11, -12.45, -0.01], ["Mo", -1.56, -10.89, -1.56], ["Mo", -14.01, -10.89, 1.54], ["Mo", -1.56, -14.0, 1.55], ["Mo", 0.01, -12.45, -0.01], ["Mo", 1.56, -14.0, 1.55], ["Mo", -15.59, -6.22, -3.13], ["Mo", -14.02, -7.78, -1.58], ["Mo", -12.46, -6.22, -3.11], ["Mo", -12.46, -9.33, -0.02], ["Mo", -10.91, -7.77, -1.57], ["Mo", -9.35, -6.23, -3.12], ["Mo", -7.79, -4.66, -4.67], ["Mo", -12.46, -12.41, 3.1], ["Mo", -10.88, -10.88, 1.54], ["Mo", -9.34, -9.36, -0.02], ["Mo", -7.8, -7.78, -1.57], ["Mo", -6.24, -6.23, -3.11], ["Mo", -4.68, -4.67, -4.67], ["Mo", -10.89, -14.0, 4.65], ["Mo", -9.34, -12.44, 3.1], ["Mo", -7.73, -10.88, 1.53], ["Mo", -6.24, -9.33, -0.01], ["Mo", -4.67, -7.78, -1.56], ["Mo", -3.12, -6.23, -3.11], ["Mo", -1.56, -4.67, -4.67], ["Mo", -9.33, -15.55, 6.19], ["Mo", -7.78, -14.01, 4.66], ["Mo", -6.23, -12.44, 3.12], ["Mo", -3.11, -9.33, -0.01], ["Mo", -1.55, -7.77, -1.56], ["Mo", -4.67, -14.0, 4.72], ["Mo", -3.11, -12.46, 3.12], ["Mo", -1.61, -10.89, 1.55], ["Mo", 0.0, -9.33, -0.01], ["Mo", -1.55, -14.01, 4.67], ["Mo", 0.01, -12.45, 3.11], ["Mo", 1.55, -10.89, 1.55], ["Mo", -14.02, -4.66, -1.57], ["Mo", -14.02, -7.78, 1.53], ["Mo", -12.46, -6.22, 0.04], ["Mo", -10.91, -4.67, -1.57], ["Mo", -12.46, -9.27, 3.09], ["Mo", -10.89, -7.77, 1.53], ["Mo", -9.34, -6.22, -0.01], ["Mo", -7.8, -4.67, -1.56], ["Mo", -6.24, -3.11, -3.11], ["Mo", -10.9, -10.88, 4.65], ["Mo", -9.35, -9.31, 3.1], ["Mo", -7.79, -7.76, 1.55], ["Mo", -6.23, -6.22, -0.01], ["Mo", -4.66, -4.67, -1.56], ["Mo", -3.12, -3.11, -3.11], ["Mo", -10.88, -14.0, 7.76], ["Mo", -9.34, -12.44, 6.2], ["Mo", -7.79, -10.88, 4.65], ["Mo", -6.23, -9.33, 3.12], ["Mo", -4.67, -7.84, 1.55], ["Mo", -3.12, -6.22, 0.0], ["Mo", -1.5, -4.67, -1.56], ["Mo", -7.73, -13.99, 7.76], ["Mo", -6.24, -12.45, 6.22], ["Mo", -4.67, -10.89, 4.61], ["Mo", -3.11, -9.33, 3.12], ["Mo", -1.56, -7.78, 1.56], ["Mo", 0.0, -6.23, 0.0], ["Mo", -3.11, -12.45, 6.22], ["Mo", -1.55, -10.89, 4.66], ["Mo", 0.01, -9.34, 3.1], ["Mo", 0.0, -12.46, 6.22], ["Mo", 1.57, -10.89, 4.66], ["Mo", -14.02, -4.65, 1.54], ["Mo", -10.9, -4.65, 1.51], ["Mo", -9.35, -3.11, 0.04], ["Mo", -12.46, -9.33, 6.21], ["Mo", -10.89, -7.77, 4.65], ["Mo", -9.4, -6.16, 3.1], ["Mo", -7.79, -4.62, 1.54], ["Mo", -6.24, -3.13, 0.0], ["Mo", -10.89, -10.88, 7.76], ["Mo", -9.33, -9.33, 6.21], ["Mo", -7.79, -7.77, 4.66], ["Mo", -6.25, -6.22, 3.11], ["Mo", -4.68, -4.68, 1.58], ["Mo", -3.12, -3.11, 0.0], ["Mo", -1.54, -1.56, -1.56], ["Mo", -9.34, -12.47, 9.31], ["Mo", -7.77, -10.89, 7.78], ["Mo", -6.23, -9.34, 6.24], ["Mo", -4.68, -7.78, 4.66], ["Mo", -3.12, -6.22, 3.11], ["Mo", -1.56, -4.67, 1.55], ["Mo", 0.01, -3.1, 0.0], ["Mo", -1.55, -7.78, 4.66], ["Mo", 0.0, -6.22, 3.11], ["Mo", -12.4, -3.16, 3.1], ["Mo", -12.46, -6.22, 6.15], ["Mo", -10.89, -4.65, 4.66], ["Mo", -7.77, -4.66, 4.65], ["Mo", -6.28, -3.12, 3.12], ["Mo", -4.73, -1.56, 1.56], ["Mo", -14.01, -1.55, 4.65]]}, "run_times": ["relaxations with the learned potential PET-MAD, and not DFT, 4 runs (200 atoms): 19 to 41 s each on 4 vCPUs (AMD EPYC).", "PBEsol test for moments, in VASP, 3 runs (200 atoms): 2,997 to 3,801 s each on 32 vCPUs (AMD EPYC, Intel Xeon).", "PBEsol relaxation, in VASP, 8 runs (200 atoms): 509 to 6,564 s each on 32 vCPUs (AMD EPYC, Intel Xeon).", "r²SCAN single point with optical matrix elements, in VASP, 6 runs (200 atoms): 2,181 to 9,658 s each on 32 vCPUs (AMD EPYC).", "PBEsol single point with optical matrix elements, in VASP, 6 runs (200 atoms): 1,168 to 4,803 s each on 32 vCPUs (AMD EPYC, Intel Xeon).", "LDA single point with optical matrix elements, in VASP, 6 runs (200 atoms): 1,130 to 5,919 s each on 32 vCPUs (AMD EPYC, Intel Xeon)."]}